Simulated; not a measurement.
{"formula": "Ba2In3Ge", "space_group": "Pmm2", "property": "plasma frequency and Fermi velocity", "method": {"name": "r²SCAN", "program": "The DFT code and BoltzTraP2 26.3.1", "known_error": "In our tests on 28 metals, its plasma frequencies missed the measured ones by 13% in the median and were mostly too high, most of all in the magnets Fe and FeSn, at 1.7 and 2.6 times the measured."}, "notes": ["BoltzTraP2 interpolated the bands from 192 irreducible k-points. The sums over the Fermi surface are at 300 K, without spin–orbit coupling. The plasma frequency is Drude's, unscreened. All electrons are taken to have one mean free path λ, which isn't calculated. Correlations that make electrons heavier are left out."], "structure": {"cell": {"a": 4.785, "b": 5.159, "c": 8.237}, "sites": [["Ba", "1a", 0, 0, 0], ["Ba", "1c", 0.5, 0, 0.4814], ["In", "1b", 0, 0.5, 0.3199], ["In", "1b", 0, 0.5, 0.6614], ["In", "1d", 0.5, 0.5, 0.8314], ["Ge", "1d", 0.5, 0.5, 0.1564]], "relaxed_in": "r²SCAN", "starting_structure": "a calculated one from the Alexandria database"}, "values": {"plasma_frequency_eV": 2.54, "rms_fermi_velocity_1e5_m_per_s": 4.58, "resistivity_times_mean_free_path_1e-16_ohm_m2": 36.0, "lowest_plasma_frequency_eV": 2.3, "highest_plasma_frequency_eV": 2.75, "resistivity_times_mean_free_path_along_best_axis_1e-16_ohm_m2": 32.6, "resistivity_times_mean_free_path_along_worst_axis_1e-16_ohm_m2": 42.6}, "ground_state": {"method": "r²SCAN", "program": "dft", "energy_above_hull_meV_per_atom": 45, "magnetic_order": "none"}, "notes_on_the_results": {"notes": ["The plasma frequency is 2.75 eV along a, 2.55 along b and 2.30 along c, with a root mean square of 2.54. On their own k-mesh, these sums have 0.40 states per eV and atom at the Fermi level.", "The resistivity times λ is 32.6 × 10⁻¹⁶ Ω m² along a, 34.4 along b and 42.6 along c, with a harmonic mean of 36.0."]}, "run_times": {"this_property": ["r²SCAN single point with band energies (6 atoms, 224 k-points, bands at 72 k-points): 19 s on 4 vCPUs (AMD EPYC).", "r²SCAN single point with band energies, 2 runs (6 atoms, 224 k-points): 10 s (bands at 192 k-points) and 14 s (bands at 320 k-points) on 16 vCPUs (AMD EPYC).", "BoltzTraP2, band interpolation and Boltzmann transport, 2 runs (6 atoms): 2 s (3 bands, 72 irreducible k-points) and 3 s (4 bands, 192 irreducible k-points) on 4 vCPUs (AMD EPYC).", "Together these used 8.0 vCPU-minutes."]}}